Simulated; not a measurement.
{"formula": "C9H9N3O5", "space_group": "P-1", "property": "effective masses", "method": {"name": "r²SCAN+rVV10 without spin–orbit coupling or phonons, as the bare bands' conductivity masses, averaged over each edge's carriers at 300 K", "program": "The DFT code and BoltzTraP2 26.3.1"}, "notes": ["A carrier's mass is the harmonic mean over directions.", "The distance to the next band is the least at one k-point, among the states within 0.1 eV of the edge.", "A density-of-states mass gives the effective density of states at 300 K, and can lie under the conductivity mass where a band isn't parabolic.", "Values are capped at 50 mₑ. A heavier mass is only rough, and the interpolation's noise can make it far too light.", "Coordinates of k are in the reciprocal axes of the conventional cell.", "The remaining notes are on the crystal's structure and ground state.", "In a crystal of molecules, the gap in r²SCAN+rVV10 was typically 35 to 45% narrower than by G₀W₀ in our tests."], "caution": "Some of these results are doubtful; see the notes after them.", "values": {"electron_mass_mₑ": 3.9, "electron_masses_by_direction_mₑ": {"along a": 1.4, "at 10° from c": 18, "at 4° from the normal to the ac plane": "over 50"}, "electron_density_of_states_mass_mₑ": 6.0, "effective_density_of_conduction_states_at_300_K_per_cm3": 3.7e+20, "conduction_bottom_at": "zone-boundary point k = (0.5, 0, 0)", "distance_to_the_next_conduction_band_eV": 0.0, "hole_mass_mₑ": 40, "hole_masses_by_direction_mₑ": {"at 11° from b": 18, "at 33° from the normal to the bc plane": "over 50", "at 10° from [10−1]": "over 50"}, "hole_density_of_states_mass_mₑ": 16, "effective_density_of_valence_states_at_300_K_per_cm3": 1.7e+21, "valence_top_at": "zone-boundary point k = (0, 0.5, −0.5)", "distance_to_the_next_valence_band_eV": 0.01}, "structure": {"cell": {"a": 4.745, "b": 9.993, "c": 10.656, "alpha": 103.88, "beta": 97.66, "gamma": 93.01}, "sites": [["C", "2i", 0.0081, 0.4353, 0.3138], ["C", "2i", 0.0436, 0.2827, 0.3023], ["C", "2i", 0.0539, 0.8606, 0.3492], ["C", "2i", 0.0969, 0.1745, 0.8851], ["C", "2i", 0.0834, 0.8882, 0.2295], ["C", "2i", 0.1705, 0.2319, 0.6451], ["C", "2i", 0.2332, 0.2621, 0.52], ["C", "2i", 0.3146, 0.2677, 0.8756], ["C", "2i", 0.3573, 0.2966, 0.7585], ["H", "2i", 0.0197, 0.4591, 0.2198], ["H", "2i", 0.0715, 0.1515, 0.9772], ["H", "2i", 0.1188, 0.7821, 0.7736], ["H", "2i", 0.1886, 0.7596, 0.5533], ["H", "2i", 0.2005, 0.5402, 0.6586], ["H", "2i", 0.1749, 0.4994, 0.3875], ["H", "2i", 0.2027, 0.9127, 0.4353], ["H", "2i", 0.2541, 0.2582, 0.2786], ["H", "2i", 0.4683, 0.631, 0.2456], ["O", "2i", 0.2734, 0.5982, 0.0173], ["O", "2i", 0.3365, 0.0122, 0.1176], ["O", "2i", 0.4416, 0.3279, 0.0994], ["O", "2i", 0.4816, 0.2987, 0.5113], ["O", "2i", 0.4916, 0.0324, 0.3225], ["N", "2i", 0.013, 0.2454, 0.4241], ["N", "2i", 0.3201, 0.9853, 0.2228], ["N", "2i", 0.5085, 0.3376, 0.995]], "relaxed_in": "r²SCAN+rVV10", "starting_structure": "a measured one from the Crystallography Open Database"}, "ground_state": {"method": "r²SCAN+rVV10", "program": "dft", "energy_above_hull_meV_per_atom": 439, "magnetic_order": "none"}, "notes_on_the_results": {"notes": ["Electrons, whose edge lies at the zone-boundary point k = (0.5, 0, 0): 1.43 mₑ along a, 18.3 at 10° from c and 65 at 4° from the normal to the ac plane, with a harmonic mean of 3.90. Their density-of-states mass, with all bands and valleys, is 6.04 mₑ. At the edge's own wavevector, the next band lies 0.09 eV higher. Among the states within 0.1 eV of the edge, that vertical distance falls to zero.", "Holes, whose edge lies at the zone-boundary point k = (0, 0.5, −0.5): 17.8 mₑ at 11° from b, 80 at 33° from the normal to the bc plane and 150 at 10° from [10−1], with a harmonic mean of 39.8. Their density-of-states mass, with all bands and valleys, is 16.3 mₑ. At the edge's own wavevector, the next band lies 0.11 eV lower. Among the states within 0.1 eV of the edge, that vertical distance falls to about 0.01 eV.", "HSE06 puts the conduction bottom at zone-boundary point k = (0.5, −0.5, 0), so the electrons' masses may differ from these.", "HSE06 puts the valence top at zone-boundary point k = (0.5, −0.5, 0), so the holes' masses may differ from these.", "The remaining notes are on the crystal's structure and ground state.", "Its volume ends 9% smaller than in the measured structure from which it began. The calculation leaves out thermal and zero-point expansion."], "on_the_method": {"known_error": "We have no test on crystals of molecules or on bands as narrow as its electrons' and holes', whose masses depend strongly on the functional, and whose real carriers often hop as small polarons."}}, "run_times": {"this_property": ["r²SCAN+rVV10 single point with band energies, 6 runs (52 atoms, 20 k-points): from 7 s (bands at 1 k-point) to 2.0 min (bands at 297 k-points) on 16 vCPUs, summing to 4.1 min.", "BoltzTraP2, band interpolation and Boltzmann transport (52 atoms, 8 bands, 351 irreducible k-points): 5 s on 4 vCPUs (Intel Xeon).", "Together these used 66 vCPU-minutes."]}}